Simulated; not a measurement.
{"formula": "HfSeS", "space_group": "P3m1", "property": "Pockels effect", "method": {"name": "r²SCAN perturbation theory for χ⁽²⁾, the Raman tensors and the Born charges, and r²SCAN+rVV10 finite displacements for the vibrations at Γ, in a clamped cell at 0 K and at low optical frequency", "program": "The DFT code, with our own scripts for combining those by Veithen, Gonze and Ghosez's formula", "known_error": "In our tests on three crystals whose gaps in r²SCAN are under 1.5 eV, CdSe's r was 0.9 times the measured one, GaAs's 1.4 times, and CuCl's had the wrong sign."}, "notes": ["r is in Voigt's notation, with x along a and z along c. Symmetry gives the entries that aren't listed, and all change sign in the inverted crystal.", "Each largest value is over all polarisations of the light and directions of the field. The field's sense, which isn't given, is the one that makes r positive, and its parts' signs follow that.", "A field E changes the refractive index n by −n³rE/2.", "The values leave out spin–orbit coupling.", "The remaining notes are on the crystal's structure and ground state.", "With spin–orbit coupling a gap in r²SCAN+rVV10 is usually too narrow, so it needn't be nearer the real one than the gap without."], "caution": "The crystal's structure or ground state is in some doubt; see the notes after the results.", "structure": {"cell": {"a": 3.69, "c": 6.051}, "sites": [["Hf", "1a", 0, 0, 0], ["Se", "1b", "1/3", "2/3", 0.2655], ["S", "1c", "2/3", "1/3", 0.7708]], "relaxed_in": "r²SCAN+rVV10", "starting_structure": "a calculated one from the Materials Project"}, "values": {"largest_r_pm_per_V": 5.53, "largest_n3r_pm_per_V": 141, "largest_n3r_over_the_permittivity_along_the_field_pm_per_V": 5.44, "of_the_largest_r": {"light_polarised": "at θ = 55° from z and φ = −30° from x", "field": "at θ = 87° from z and φ = 150° from x", "electrons_part_pm_per_V": 2.38, "ions_part_pm_per_V": 3.15, "clamped_permittivity_along_the_field": 38.7, "vibrations_that_give_most": [{"frequency_cm-1": 115, "part_pm_per_V": 3.36, "kinetic_energy": "61% on Se and 36% on Hf"}]}, "of_the_largest_n3r": {"light_polarised": "at θ = 70° from z and φ = −30° from x", "field": "at θ = 88° from z and φ = 150° from x", "refractive_index": 3.049, "r_pm_per_V": 4.96, "electrons_part_pm_per_V": 2.47, "ions_part_pm_per_V": 2.49, "vibrations_that_give_most": [{"frequency_cm-1": 115, "part_pm_per_V": 2.93, "kinetic_energy": "61% on Se and 36% on Hf"}, {"frequency_cm-1": 228, "part_pm_per_V": -0.45, "kinetic_energy": "85% on S and 12% on Se"}]}, "of_the_largest_n3r_over_the_permittivity": {"light_polarised": "at θ = 68° from z and φ = −30° from x", "field": "at θ = 23° from z and φ = 150° from x", "refractive_index": 3.014, "r_pm_per_V": 2.11, "electrons_part_pm_per_V": 0.71, "ions_part_pm_per_V": 1.4, "clamped_permittivity_along_the_field": 10.6, "vibrations_that_give_most": [{"frequency_cm-1": 115, "part_pm_per_V": 1.16, "kinetic_energy": "61% on Se and 36% on Hf"}, {"frequency_cm-1": 224, "part_pm_per_V": 0.57, "kinetic_energy": "72% on Se and 27% on Hf"}]}, "r_pm_per_V": {"r51": -3.88, "r22": -2.8, "r33": 0.9, "r13": 0.05}, "electrons_parts_pm_per_V": {"r51": -1.1, "r22": -2.01, "r33": 1.5, "r13": -0.56}, "ions_parts_pm_per_V": {"r51": -2.78, "r22": -0.79, "r33": -0.6, "r13": 0.6}, "refractive_indices_for_light_polarised": {"across c": 3.217, "along c": 2.286}}, "ground_state": {"method": "r²SCAN+rVV10", "program": "dft", "energy_above_hull_meV_per_atom": 2, "magnetic_order": "none"}, "notes_on_the_results": {"notes": ["The electrons' response keeps r²SCAN's own gap, which is about 1.0 eV on its k-mesh, though a mesh can miss the band edges. The cell is clamped, as above its acoustic resonances, so the part that a piezoelectric strain adds is left out.", "The remaining notes are on the crystal's structure and ground state.", "At its size, the gap in r²SCAN+rVV10 is typically 20 to 40% too narrow, by our tests, and can be under half the real one."]}, "run_times": {"this_property": ["r²SCAN DFPT Raman tensors and χ⁽²⁾ with their ground state (3 atoms, 144 k-points, 1,352-point k-mesh for the density and further k-points of its own for the field's response): 2.8 min on 16 vCPUs (AMD EPYC).", "r²SCAN+rVV10 finite-difference Γ-point phonons with their ground state (3 atoms, 243 k-points): 24 s on 4 vCPUs (AMD EPYC).", "r²SCAN DFPT permittivity and Born charges with their ground state (3 atoms, 243 k-points, 1,125-point k-mesh for the density and further k-points of its own for the field's response): 1.8 min on 4 vCPUs (Intel Xeon Platinum 8259CL).", "Together these used 54 vCPU-minutes."]}}